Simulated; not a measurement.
{"formula": "PbTc2O3F6", "space_group": "P-3m1", "property": "band gap", "method": {"name": "HSE06, without phonons or spin–orbit coupling", "program": "dft", "known_error": "In our tests HSE06 left no gap in two magnets that are measured to have one of about 1 eV or more."}, "notes": ["The calculation keeps the crystal's symmetry, so it could miss a gap that needs orbitals or charges to order, or atoms to pair.", "Spin–orbit coupling, which is left out, can open a gap in a partly filled 4d or 5d shell.", "An atomic sphere holds only a third to three quarters of a 4d or 5d ion's spin.", "The remaining notes are on the crystal's structure and ground state.", "Without a U, r²SCAN can turn an insulating oxide or halide with moments into a metal.", "r²SCAN can give a metal moments that are too large, or that the real one lacks, and can choose the wrong order."], "caution": "Some of these results are doubtful; see the notes after them.", "values": {"band_gap_eV": 0.0, "sizes_of_the_largest_moments_within_atomic_spheres_μB": {"Tc": 0.6}}, "structure": {"cell": {"a": 5.551, "c": 7.705}, "sites": [["Pb", "1a", 0, 0, 0], ["Tc", "2d", "1/3", "2/3", 0.3858], ["O", "3f", 0.5, 0, 0.5], ["F", "6i", 0.1789, 0.8211, 0.2198]], "relaxed_in": "r²SCAN", "starting_structure": "a calculated one from the Alexandria database"}, "ground_state": {"method": "r²SCAN", "program": "dft", "energy_above_hull_meV_per_atom": 4, "band_gap_eV": 0.0, "band_gap_with_spin_orbit_eV": 0.0, "magnetic_order": "ferromagnetic", "kind_of_order_is_decided_in_this_method": false}, "notes_on_the_results": {"notes": ["Neither spin has a gap at the Fermi level in HSE06.", "HSE06's state is the lower of two that were found with the d or f orbitals filled differently, by 5 meV per atom.", "The remaining notes are on the crystal's structure and ground state.", "The magnetic order is undecided, since the lowest states are too close to rank with confidence."]}, "run_times": {"this_property": ["HSE06 single point with band energies (12 atoms, 100 k-points, bands at 6 k-points, spin-polarised): 2.2 min on 16 vCPUs (Intel Xeon).", "PBEsol+U single point, 4 runs (12 atoms, 18 k-points, spin-polarised): 5 to 11 s each on 4 vCPUs (Intel Xeon), summing to 33 s.", "PBEsol+U search for the lowest filling of the orbitals (12 atoms, 18 k-points, spin-polarised, light settings): 3.2 min on 4 vCPUs (Intel Xeon).", "HSE06 single point with band energies (12 atoms, 100 k-points, bands at 6 k-points, spin-polarised): 6.2 min on 16 vCPUs (AMD EPYC).", "Together these used 2.5 vCPU-hours."]}}